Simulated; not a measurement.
{"formula": "Sr4SbAsO", "space_group": "I4mm", "property": "point defect", "of": {"defect": "Se on As's site"}, "method": {"name": "r²SCAN+rVV10 supercell at one k-point, searched from several starting structures in PBEsol, relaxed in VASP, given its energies by single points in our DFT code, corrected for its size, and set against HSE06's band edges", "program": "VASP 6.6.1 for the supercells' structures, with our DFT code for their energies, our DFT code for the band edges and the permittivity, and pydefect 0.10.1 for the correction", "known_error": "Twenty donors' levels were 0.15 eV from measured ones on average, but the seven deeper than 0.1 eV were 0.4 off and the worst 1.4; formation energies were 0.5 eV off for Schottky and Frenkel pairs, nearly all in halides, and a like calculation of neutral oxygen vacancies was 0.8 eV off. All those tests but the oxygen vacancies' had VASP's energies for the supercells, and not our DFT code's. The cells weren't relaxed again in our DFT code, which would usually change the energies only slightly."}, "notes": ["Charges from +1 to −1 were calculated, in a supercell of 56 atoms whose images lie 9.7 Å apart. There, at one mean-value k-point, away from Γ, VASP relaxed ten defect structures with PBEsol, and then, with r²SCAN+rVV10, the best at each charge that the defect held. A relaxation stops, often at its first step in the second functional, once it is predicted to gain under 4 meV more in the first or 8 meV in the second, and that gain is counted. One that runs out of steps may have up to 50 meV left. The size correction (after Kumagai and Oba) uses a static permittivity of 14 to 21 by axis.", "Only the nearest neighbours are listed, so longer bonds may be left out.", "The remaining notes are on the crystal's structure and ground state.", "The gap in r²SCAN+rVV10 is typically 20 to 30% too narrow, by our tests.", "With spin–orbit coupling a gap in r²SCAN+rVV10 is usually too narrow, so it needn't be nearer the real one than the gap without."], "caution": "Some of these results are doubtful; see the notes after them.", "values": {"host_band_gap_eV": 1.74, "stable_charges": [1, 0], "further_charges_may_be_stable": true, "transition_levels": [{"charges": "+1/0", "above_valence_band_eV": 1.73, "below_conduction_band_eV": 0.01, "kind": "shallow donor"}], "formation_energy_with_fermi_level_at_valence_band_top_eV": {"+1": -1.06, "0": 0.67}, "formation_energy_with_fermi_level_in_mid_gap_eV": -0.19, "growth_for_these_energies": {"favours_the_defect": "most", "chemical_potentials_from_elements_at_0_K_eV": {"Se": -4.78, "As": -3.55}, "in_equilibrium_with": ["elemental Sr", "solid Sr₄Sb₂O from the Materials Project", "solid SrO from the Materials Project", "solid SrSe from the Materials Project"]}}, "structure": {"cell": {"a": 4.871, "c": 17.063}, "sites": [["Sr", "2a", 0, 0, 0], ["Sr", "2a", 0, 0, 0.3498], ["Sr", "4b", 0, 0.5, 0.1608], ["Sb", "2a", 0, 0, 0.8039], ["As", "2a", 0, 0, 0.5317], ["O", "2a", 0, 0, 0.1465]], "relaxed_in": "r²SCAN+rVV10", "starting_structure": "a calculated one, made by putting other elements into a structure from the Materials Project or the Crystallography Open Database and relaxing it with the learned potential PET-OMat"}, "ground_state": {"method": "r²SCAN+rVV10", "program": "our DFT code", "energy_above_hull_meV_per_atom": 0, "magnetic_order": "none"}, "notes_on_the_results": {"notes": ["Aligned by the mean electrostatic potential, HSE06's valence-band top lies 0.21 eV below r²SCAN+rVV10's, and its conduction-band bottom 0.09 eV above r²SCAN+rVV10's, whose gap is 1.44 eV with the supercell's settings. These values leave out spin–orbit coupling, which narrows the ground state's gap by 0.13 eV. Unless it is said below, a deep level stays put while those edges move, so its depth changes by that edge's shift.", "The formation energies and levels are from single points in our DFT code with r²SCAN+rVV10, at the same k-point, on the structures that VASP relaxed: the perfect cell's and the defect's at charges of +1, 0 and −1. The elements' energies are our DFT code's too, as the chemical potentials are. The structures, the spins, the orbitals that decide which states count and the band masses are VASP's. So are r²SCAN's own gap and band edges above.", "The level (+1/0) is shallow: no deeper state of its electron was found by a search that began in PBEsol, and a hydrogen-like model with a calculated band mass of 0.28 free-electron masses binds it by roughly 0.011 eV.", "At a charge of +1, it has 9 Sr at 3.17 to 3.62 Å, where As had 9 Sr at 3.11 to 3.49 Å.", "At a charge of −1 the extra electrons spread widely from each of the search's usual starting structures that settled in PBEsol, whose conduction band lies too low. So four distorted starting structures were relaxed again at a k-point where that band lies 0.29 eV higher. None gave a settled structure with those electrons localised in the gap. A DX centre isn't ruled out.", "With the Fermi level at the valence-band top, the formation energy is 3.54 eV at a charge of −1. By these runs that charge is never stable, and in a larger cell the defect may not keep it.", "O₂ is taken as no richer than at 1000 K and 1 bar, and all else is at 0 K. With the Fermi level less than 1.06 eV above the valence-band top its energy is below zero, so it would form until it had pushed the Fermi level back."]}, "run_times": {"this_property": ["Our DFT code, r²SCAN single point, 2 runs (7 atoms): 9 s (75 k-points) and 14 s (243 k-points) on 4 vCPUs (AMD EPYC).", "Our DFT code, r²SCAN single point with band energies, 6 runs (7 atoms, 75 k-points): from 7 s (bands at 6 k-points) to 19 s (bands at 50 k-points) on 4 vCPUs (AMD EPYC), summing to 62 s.", "Our DFT code, HSE06 single point (7 atoms, 72 k-points): 33 s on 16 vCPUs (AMD EPYC).", "Our DFT code, r²SCAN single point with band energies (7 atoms, 147 k-points, bands at 4 k-points): 13 s on 4 vCPUs (Intel Xeon).", "Our DFT code, r²SCAN DFPT Γ-point phonons, permittivity and Born charges with their ground state (7 atoms, 72 k-points, 576-point k-mesh for the density and further k-points of its own for the field's response): 1.9 min on 16 vCPUs (Intel Xeon).", "pydefect, finite-size charge corrections, 11 runs: 2 to 3 s each on 4 vCPUs, summing to 25 s.", "Our DFT code, r²SCAN+rVV10 single point, 4 runs (56 atoms, 1 k-point): from 42 s to 94 s (spin-polarised) on 4 vCPUs (Intel Xeon), summing to 4.0 min.", "Our DFT code, r²SCAN+rVV10 single point with band energies (7 atoms, 147 k-points, bands at 4 k-points): 13 s on 4 vCPUs (Intel Xeon).", "Its runs, timed or not, include those on the perfect crystal, and any on an element, but not those behind its hull of competing phases."]}}